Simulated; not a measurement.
{"formula": "SrPdTe", "space_group": "P6_3/mmc", "property": "electric field gradients and quadrupole couplings", "method": {"name": "r²SCAN+rVV10", "program": "dft", "known_error": "In our tests on 74 crystals, 83 quadrupole couplings of various elements lay typically 10% from the measured ones, and within 25% four times in five, though small ones can be far off."}, "notes": ["The gradients are for atoms at rest. Vzz is the tensor's principal value of largest size. A coupling is the size of eQVzz/h, for the isotope's tabulated quadrupole moment Q (Stone, IAEA, INDC(NDS)-0833, 2021).", "Spin–orbit coupling is left out, which can move the gradients at and beside Te. In our tests it moved some heavy elements' by next to nothing, and Bi's in Bi₂Se₃ by over half.", "The remaining notes are on the crystal's structure and ground state.", "Without spin–orbit coupling, a narrow gap in r²SCAN+rVV10 of a compound of Sb, Te, Hg or Tl can be too wide as well as too narrow.", "With spin–orbit coupling a gap in r²SCAN+rVV10 is usually too narrow, so it needn't be nearer the real one than the gap without."], "values": {"sites": {"Sr": {"Vzz_1e21_V_per_m2": -0.073, "asymmetry": 0.0, "Vzz_axis": "along c", "isotope": "87Sr", "quadrupole_coupling_size_MHz": 0.538, "highest_NQR_line_MHz": 0.09}, "Pd": {"Vzz_1e21_V_per_m2": null}, "Te": {"Vzz_1e21_V_per_m2": -16.4, "asymmetry": 0.0}}}, "structure": {"cell": {"a": 4.63, "c": 8.432}, "sites": [["Sr", "2a", 0, 0, 0], ["Pd", "2c", "1/3", "2/3", 0.25], ["Te", "2d", "1/3", "2/3", 0.75]], "relaxed_in": "r²SCAN+rVV10", "starting_structure": "a calculated one from the Alexandria database"}, "ground_state": {"method": "r²SCAN+rVV10", "program": "dft", "energy_above_hull_meV_per_atom": 67, "magnetic_order": "none"}, "notes_on_the_results": {"notes": ["In 10²¹ V/m², Vzz comes out as +14.8 (asymmetry 0.00) at Pd. That isn't given as a value, since it's what is left of large parts that cancel, on which our codes have disagreed."]}, "run_times": {"this_property": ["r²SCAN+rVV10 single point with electric field gradients (6 atoms, 320 k-points): 8 s on 4 vCPUs (AMD EPYC)."]}}